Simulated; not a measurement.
{"formula": "Y2CuAuO4", "space_group": "P-6m2", "property": "effective masses", "method": {"name": "r²SCAN without spin–orbit coupling or phonons, as the bare bands' conductivity masses, averaged over each edge's carriers at 300 K", "program": "The DFT code and BoltzTraP2 26.3.1", "known_error": "We have no test on bands as narrow as its holes', whose masses depend strongly on the functional, and whose real carriers often hop as small polarons, while in our tests the electrons' masses of 12 semiconductors were 8% off HSE06's."}, "notes": ["A carrier's mass is the harmonic mean over directions.", "The distance to the next band is the least at one k-point, among the states within 0.1 eV of the edge.", "Spin–orbit coupling on its heavy atoms can change the masses markedly.", "Values are capped at 50 mₑ. A heavier mass is only rough, and the interpolation's noise can make it far too light.", "The remaining notes are on the crystal's structure and ground state.", "r²SCAN binds monovalent Cu in oxides too weakly against divalent Cu and the metal, by about 0.1 eV for each Cu atom in our test against measurement. So it makes Cu₂O unstable against CuO and Cu, though the real one is stable.", "r²SCAN puts Cu's and Ag's filled d levels too high, so such a compound's gap is typically 0.8 to 1.5 eV too narrow, and can close."], "values": {"electron_mass_mₑ": 0.61, "electron_masses_by_direction_mₑ": {"in the ab plane": 0.5, "along c": 1.1}, "electron_density_of_states_mass_mₑ": 1.4, "effective_density_of_conduction_states_at_300_K_per_cm3": 4e+19, "conduction_bottom_at": "M", "distance_to_the_next_conduction_band_eV": 0.47, "hole_mass_mₑ": 3.5, "hole_masses_by_direction_mₑ": {"in the ab plane": 2.4, "along c": "over 50"}, "hole_density_of_states_mass_mₑ": 7.5, "effective_density_of_valence_states_at_300_K_per_cm3": 5.2e+20, "valence_top_at": "H", "distance_to_the_next_valence_band_eV": 0.15}, "structure": {"cell": {"a": 3.545, "c": 11.691}, "sites": [["Y", "2g", 0, 0, 0.2421], ["Cu", "1c", "1/3", "2/3", 0], ["Au", "1f", "2/3", "1/3", 0.5], ["O", "2h", "1/3", "2/3", 0.1546], ["O", "2i", "2/3", "1/3", 0.3272]], "relaxed_in": "r²SCAN", "starting_structure": "a calculated one from the Open Quantum Materials Database"}, "ground_state": {"method": "r²SCAN", "program": "dft", "energy_above_hull_meV_per_atom": 95, "magnetic_order": "none"}, "notes_on_the_results": {"notes": ["Holes, whose edge lies at H: 2.41 mₑ in the ab plane and 61 along c, with a harmonic mean of 3.54. Their density-of-states mass, with all bands and valleys, is 7.51 mₑ. At the edge's own wavevector, the next band lies 0.29 eV lower. Among the states within 0.1 eV of the edge, that vertical distance falls to about 0.15 eV."]}, "run_times": {"this_property": ["r²SCAN single point with band energies, 3 runs (8 atoms, 98 k-points): from 17 s (bands at 57 k-points) to 29 s (bands at 169 k-points) on 4 vCPUs (AMD EPYC), summing to 65 s.", "r²SCAN single point with band energies, 2 runs (8 atoms, 98 k-points, bands at 320 k-points): 16 to 17 s each on 16 vCPUs (AMD EPYC).", "BoltzTraP2, band interpolation and Boltzmann transport (8 atoms, 6 bands, 289 irreducible k-points): 8 s on 4 vCPUs (Intel Xeon).", "Together these used 14 vCPU-minutes."]}}